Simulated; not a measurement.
{"material": "NiGe on AlGaAs₂(001)", "family": "semiconductors under one contact", "design": {"semiconductor": "AlGaAs2", "face": "(001)", "contact": "NiGe"}, "name": "NiGe on AlGaAs₂(001)", "semiconductor": "AlGaAs2", "semiconductor_face": "(001)", "contact": "NiGe", "contact_structure": "MnP type", "contact_space_group": "Pnma", "spin": "none, so any magnetic order is left out", "terminating_element": null, "segregated_element": null, "method": "Periodic cells of alternating semiconductor and contact, each with two interfaces and its own orientation of the contact, which takes the strain. The learned potential PET-MAD chose each cell's endings and arrangement. Our DFT code then relaxed all but the semiconductor's middle in r²SCAN (PAW, 480 eV). A barrier joins r²SCAN's Fermi level to the bulk's HSE06 band edges through the electrostatic potential in that middle, with spin–orbit coupling in the valence edge. It and the interface energy are means of the cell's two interfaces. The interface energy is against the bulk semiconductor and the strained contact, whose strain energy is the learned potential's, at the chemical potentials given, which are in the middle of any range that is left free, and against the pure element for any added atoms. That with no reservoir has each cell at the potentials that favour it least, of those that the two crystals allow with the difference between the two mixed elements held as given. A relaxation has settled once its forces are under 0.12 eV/Å and the next step promises under 0.03 eV, or once they are under 0.35 eV/Å and two steps have gained under 0.03 eV.", "check_against_measurements": {"summary": "The calculated electron barriers were compared with 84 published values, for cleanly laid metals and a few silicides on 16 semiconductors, and their difference between two semiconductors under one contact was 0.42 eV off (root mean square), or 0.38 eV without two partly finished cases. Diamond, SiC, GaN and ZnO were then set aside, as their barriers had been 0.6 to 1.2 eV off in separate checks of changing the contact, and on the other eleven it was 0.30 eV off, against 0.58 eV for predicting none, with barriers that were 0.16 eV too low on average, and nearly 0.4 eV on ZnS, ZnTe and CdTe. The difference between two contacts on one III–V crystal was worse than predicting none, and so was that between two nitrides or other such compounds on Si or Ge. On Ge, counting a later comparison, six of the seven contacts that were calculated under 0.35 eV measure 0.49 to 0.60. The ordered alloys, InAs, GaSb, AlSb, AlP, BP, BAs, BeTe, CdSe, the polar faces of CdS, compound contacts on any of these but Si and Ge, hole barriers, interface energies and the effect of changing the face are unchecked.", "properties": {"electron barrier": {"bar": "missed, with an error in a change of 0.42 eV, against a bar of 0.40 and 1.50 for predicting no change, once two partly finished cases are counted", "least_change_taken_as_resolved": "0.45 eV"}}, "failed": {"a barrier's change between two contacts on one III–V crystal": "an error in a change of 0.22 eV, against a bar of 0.40 and 0.17 for predicting no change", "a barrier's change between two nitrides or other such compounds on Si or Ge": "an error in a change of 0.36 eV, against a bar of 0.40 and 0.26 for predicting no change"}}, "notes": ["arsenic's chemical potential is against its layers as r²SCAN relaxed them, which lie much further apart than in grey arsenic", "every interface is clean and at 0 K; the search lets the outer 3 to 4 Å of each crystal mix, which for a reactive metal can take up most or all of the contact, as that may be only 11 Å thick", "the search is short and can miss the lowest arrangement, and the barriers have no image lowering or band bending", "the k-mesh is shifted to leave out the zone's centre, so states at a band's very edge aren't sampled; a negative barrier means that the Fermi level lies in the band, and its size is rough", "VASP supplied the band edges' small steps from the k-mesh to the true extrema, and the spin–orbit shift", "the two mixed elements' chemical potentials differ as the energies of formation of AlAs and GaAs do, or as nearly as the contact allows", "AlGaAs₂ is an ordered crystal, which stands for the alloy with equal parts", "a parent compound's calculated gap is 0.2 to 0.4 eV too narrow, so this crystal's is probably narrower than the real alloy's"], "caution": "Some of these results are doubtful; see the notes after them.", "electron_barrier_eV": 0.88, "hole_barrier_eV": 0.86, "hse06_band_gap_eV": 1.74, "interface_energy_J_per_m2": 1.22, "interface_energy_with_no_reservoir_J_per_m2": 1.6, "values_are": "means over the cells", "cells_without_a_result": 0, "barrier_standard_error_eV": 0.07, "barrier_standard_error_is": "from the 0.14 eV by which such a contact's cells usually scatter", "chemical_potentials_against_the_elements_eV": {"Al": -0.79, "Ga": -0.45, "As": -0.45, "Ni": -0.26, "Ge": -0.26}, "cells": [{"contact_face": "(100)", "contact_strains_percent": [1.2, -4.5], "area_angstrom2": 96.7, "formula": "Al24As54Ga24Ge50Ni60", "electron_barrier_eV": 0.87, "hole_barrier_eV": 0.87, "interface_energy_J_per_m2": 1.21, "k_mesh": [4, 4, 1], "largest_force_eV_per_angstrom": 0.057, "relaxation_settled": true, "thickest_mixed_layer_angstrom": 0.0, "contact_atoms": 110, "contact_atoms_over_3.6_angstrom_from_the_semiconductors": 74, "structure_from_the_learned_potential": {"lattice_angstrom": [[4.015, 8.029, 0.0], [-8.029, 8.029, 0.0], [-2.882, 5.117, 38.9]], "species": ["Ni", "Ni", "Ni", "Ni", "Ni", "Ni", "Ni", "Ni", "Ni", "Ni", "Ge", "Ge", "Ge", "Ge", "Ge", "Ge", "Ge", "Ge", "Ge", "Ge", "Ni", "Ni", "Ni", "Ni", "Ni", "Ni", "Ni", "Ni", "Ni", "Ni", "As", "As", "As", "As", "As", "As", "Al", "Al", "Al", "Al", "Al", "Al", "As", "As", "As", "As", "As", "As", "Ga", "Ga", "Ga", "Ga", "Ga", "Ga", "As", "As", "As", "As", "As", "As", "Al", "Al", "Al", "Al", "Al", "Al", "As", "As", "As", "As", "As", "As", "Ga", "Ga", "Ga", "Ga", "Ga", "Ga", "As", "As", "As", "As", "As", "As", "Al", "Al", "Al", "Al", "Al", "Al", "As", "As", "As", "As", "As", "As", "Ga", "Ga", "Ga", "Ga", "Ga", "Ga", "As", "As", "As", "As", "As", "As", "Al", "Al", "Al", "Al", "Al", "Al", "As", "As", "As", "As", "As", "As", "Ga", "Ga", "Ga", "Ga", "Ga", "Ga", "As", "As", "As", "As", "As", "As", "Ni", "Ni", "Ni", "Ni", "Ni", "Ni", "Ni", "Ni", "Ni", "Ni", "Ge", "Ge", "Ge", "Ge", "Ge", "Ge", "Ge", "Ge", "Ge", "Ge", "Ni", "Ni", "Ni", "Ni", "Ni", "Ni", "Ni", "Ni", "Ni", "Ni", "Ge", "Ge", "Ge", "Ge", "Ge", "Ge", "Ge", "Ge", "Ge", "Ge", "Ni", "Ni", "Ni", "Ni", "Ni", "Ni", "Ni", "Ni", "Ni", "Ni", "Ge", "Ge", "Ge", "Ge", "Ge", "Ge", "Ge", "Ge", "Ge", "Ge", "Ni", "Ni", "Ni", "Ni", "Ni", "Ni", "Ni", "Ni", "Ni", "Ni", "Ge", "Ge", "Ge", "Ge", "Ge", "Ge", "Ge", "Ge", "Ge", "Ge"], "cartesian_positions_angstrom": [[-4.369, 7.814, -15.35], [1.235, 9.375, -15.343], [-3.607, 4.552, -15.325], [1.954, 6.159, -15.284], [-5.237, 10.99, -15.268], [-6.962, 8.724, -15.27], [-2.123, 13.512, -15.258], [0.287, 3.953, -15.248], [-0.528, 7.212, -15.225], [-1.324, 10.334, -15.207], [-1.888, 3.318, -14.339], [-4.32, 12.97, -14.273], [-2.702, 6.478, -14.254], [2.86, 8.074, -14.242], [-3.558, 9.738, -14.182], [-5.849, 7.312, -13.673], [-6.767, 10.456, -13.55], [0.408, 5.783, -13.504], [-0.173, 9.09, -13.501], [-0.956, 12.126, -13.476], [-3.718, 7.91, -12.702], [-2.703, 13.47, -12.687], [-4.555, 11.298, -12.631], [-7.622, 8.417, -12.632], [-0.418, 3.765, -12.623], [2.592, 6.179, -12.604], [1.941, 9.726, -12.6], [-2.027, 10.211, -12.553], [-1.578, 6.05, -12.247], [0.431, 7.573, -11.888], [-2.622, 4.023, -11.628], [1.648, 4.08, -11.38], [-1.841, 8.107, -11.317], [-5.642, 8.152, -11.24], [2.634, 8.051, -11.138], [-2.886, 11.87, -11.097], [-2.087, 14.082, -10.036], [-1.955, 2.208, -10.031], [-2.034, 5.911, -9.894], [1.997, 6.009, -9.89], [-5.944, 10.18, -9.888], [-1.968, 10.013, -9.787], [-4.087, 5.972, -8.586], [0.019, 2.064, -8.554], [0.093, 10.053, -8.537], [-0.017, 6.03, -8.511], [-4.012, 14.063, -8.51], [-3.997, 10.018, -8.432], [-0.044, 0.037, -7.128], [-3.972, 4.022, -7.103], [-4.058, 7.972, -7.097], [-0.034, 8.047, -7.096], [0.044, 4.021, -7.077], [-3.963, 12.063, -7.067], [-1.962, 12.044, -5.657], [-6.049, 8.024, -5.676], [2.043, 4.017, -5.654], [1.974, 8.036, -5.676], [-1.972, 4.017, -5.664], [-2.037, 8.021, -5.673], [-2.007, 10.037, -4.256], [-6.022, 6.022, -4.256], [-6.022, 10.037, -4.256], [2.007, 6.022, -4.256], [2.007, 10.037, -4.256], [-2.007, 6.022, -4.256], [0.0, 10.037, -2.844], [-4.015, 6.022, -2.844], [-4.015, 10.037, -2.844], [-4.015, 14.051, -2.844], [0.0, 2.007, -2.844], [0.0, 6.022, -2.844], [0.0, 12.044, -1.422], [-4.015, 8.029, -1.422], [-4.015, 12.044, -1.422], [0.0, 0.0, -1.422], [0.0, 4.015, -1.422], [0.0, 8.029, -1.422], [-2.007, 12.044, 0.0], [-6.022, 8.029, 0.0], [2.007, 4.015, 0.0], [2.007, 8.029, 0.0], [-2.007, 4.015, 0.0], [-2.007, 8.029, 0.0], [-2.007, 10.037, 1.411], [-6.022, 6.022, 1.411], [-6.022, 10.037, 1.411], [2.007, 6.022, 1.411], [2.007, 10.037, 1.411], [-2.007, 6.022, 1.411], [0.0, 10.037, 2.822], [-4.015, 6.022, 2.822], [-4.015, 10.037, 2.822], [-4.015, 14.051, 2.822], [0.0, 2.007, 2.822], [0.0, 6.022, 2.822], [0.0, 12.044, 4.245], [-4.015, 8.029, 4.245], [-4.015, 12.044, 4.245], [0.0, 0.0, 4.245], [0.0, 4.015, 4.245], [0.0, 8.029, 4.245], [-2.01, 12.042, 5.684], [-6.015, 8.021, 5.691], [2.004, 4.005, 5.67], [2.0, 8.031, 5.655], [-2.006, 4.014, 5.69], [-1.995, 8.023, 5.682], [1.989, 6.022, 7.046], [1.983, 10.029, 7.083], [-2.012, 14.035, 7.101], [-6.005, 10.027, 7.098], [-1.981, 10.03, 7.093], [-1.971, 6.033, 7.107], [-0.022, 1.979, 8.457], [-4.001, 5.981, 8.486], [-4.072, 14.001, 8.48], [-3.973, 10.027, 8.52], [0.054, 6.088, 8.533], [-0.002, 10.035, 8.567], [-0.002, 4.022, 9.817], [3.9, 7.981, 9.846], [-4.072, 7.984, 9.877], [-4.019, 12.033, 9.958], [-3.894, 4.007, 9.979], [-0.022, 8.068, 10.032], [-6.065, 11.596, 11.236], [-1.97, 12.515, 11.243], [-6.152, 8.039, 11.274], [-2.096, 7.676, 11.355], [-1.855, 4.122, 11.381], [2.098, 8.598, 11.552], [-0.071, 8.085, 12.663], [-4.16, 15.591, 12.734], [-5.731, 6.309, 12.745], [-6.384, 9.809, 12.754], [-1.129, 2.436, 12.789], [0.734, 4.716, 12.826], [-1.749, 5.902, 12.848], [-0.945, 11.346, 12.925], [-2.555, 9.151, 13.024], [-3.377, 12.203, 13.052], [1.675, 6.731, 13.556], [-4.683, 8.388, 13.691], [-3.875, 5.258, 13.703], [0.75, 10.033, 13.75], [-5.527, 11.665, 13.868], [-3.254, 14.107, 14.406], [0.075, 1.192, 14.404], [-0.837, 4.321, 14.434], [-1.523, 7.628, 14.476], [-2.386, 10.838, 14.609], [0.634, 8.197, 15.387], [-5.03, 6.662, 15.39], [-5.814, 9.79, 15.414], [-0.189, 11.506, 15.464], [3.085, 7.299, 15.441], [1.374, 5.068, 15.454], [-1.688, 2.378, 15.476], [-2.463, 5.685, 15.506], [-3.246, 8.852, 15.563], [-4.07, 12.176, 15.581], [-1.018, 9.496, 16.543], [-1.876, 12.782, 16.532], [-6.743, 7.888, 16.499], [0.52, 3.087, 16.492], [-0.283, 6.305, 16.538], [-3.533, 7.086, 17.149], [-4.323, 10.31, 17.142], [-5.153, 13.576, 17.158], [2.092, 8.685, 17.146], [-2.676, 3.887, 17.137], [-0.057, 8.065, 18.196], [-0.85, 11.301, 18.168], [-5.687, 6.494, 18.177], [-6.494, 9.678, 18.16], [0.731, 4.852, 18.178], [-2.609, 9.045, 18.213], [-3.431, 12.274, 18.206], [-4.231, 15.478, 18.22], [-1.006, 2.608, 18.202], [-1.815, 5.836, 18.22], [0.834, 10.015, 19.232], [-3.991, 5.208, 19.232], [-4.788, 8.427, 19.232], [-5.601, 11.621, 19.23], [1.626, 6.799, 19.247], [-1.588, 7.614, 19.88], [-2.383, 10.834, 19.852], [-3.186, 14.046, 19.868], [0.023, 1.186, 19.871], [-0.782, 4.383, 19.875], [0.598, 8.246, 20.901], [-0.209, 11.448, 20.879], [-5.02, 6.646, 20.88], [-5.83, 9.85, 20.89], [1.4, 5.029, 20.9], [-3.276, 8.901, 20.931], [-4.074, 12.112, 20.91], [3.146, 7.269, 20.935], [-1.674, 2.438, 20.939], [-2.472, 5.659, 20.934], [-1.102, 9.51, 21.956], [-1.909, 12.717, 21.939], [-6.745, 7.892, 21.94], [0.502, 3.081, 21.948], [-0.306, 6.315, 21.953], [-3.474, 7.115, 22.566], [-4.291, 10.369, 22.584], [-5.094, 13.535, 22.604], [2.123, 8.667, 22.617], [-2.708, 3.862, 22.58]]}, "structure_relaxed_in_r2scan": {"lattice_angstrom": [[4.015, 8.029, 0.0], [-8.029, 8.029, 0.0], [-2.888, 5.12, 38.916]], "species": ["Ni", "Ni", "Ni", "Ni", "Ni", "Ni", "Ni", "Ni", "Ni", "Ni", "Ge", "Ge", "Ge", "Ge", "Ge", "Ge", "Ge", "Ge", "Ge", "Ge", "Ni", "Ni", "Ni", "Ni", "Ni", "Ni", "Ni", "Ni", "Ni", "Ni", "As", "As", "As", "As", "As", "As", "Al", "Al", "Al", "Al", "Al", "Al", "As", "As", "As", "As", "As", "As", "Ga", "Ga", "Ga", "Ga", "Ga", "Ga", "As", "As", "As", "As", "As", "As", "Al", "Al", "Al", "Al", "Al", "Al", "As", "As", "As", "As", "As", "As", "Ga", "Ga", "Ga", "Ga", "Ga", "Ga", "As", "As", "As", "As", "As", "As", "Al", "Al", "Al", "Al", "Al", "Al", "As", "As", "As", "As", "As", "As", "Ga", "Ga", "Ga", "Ga", "Ga", "Ga", "As", "As", "As", "As", "As", "As", "Al", "Al", "Al", "Al", "Al", "Al", "As", "As", "As", "As", "As", "As", "Ga", "Ga", "Ga", "Ga", "Ga", "Ga", "As", "As", "As", "As", "As", "As", "Ni", "Ni", "Ni", "Ni", "Ni", "Ni", "Ni", "Ni", "Ni", "Ni", "Ge", "Ge", "Ge", "Ge", "Ge", "Ge", "Ge", "Ge", "Ge", "Ge", "Ni", "Ni", "Ni", "Ni", "Ni", "Ni", "Ni", "Ni", "Ni", "Ni", "Ge", "Ge", "Ge", "Ge", "Ge", "Ge", "Ge", "Ge", "Ge", "Ge", "Ni", "Ni", "Ni", "Ni", "Ni", "Ni", "Ni", "Ni", "Ni", "Ni", "Ge", "Ge", "Ge", "Ge", "Ge", "Ge", "Ge", "Ge", "Ge", "Ge", "Ni", "Ni", "Ni", "Ni", "Ni", "Ni", "Ni", "Ni", "Ni", "Ni", "Ge", "Ge", "Ge", "Ge", "Ge", "Ge", "Ge", "Ge", "Ge", "Ge"], "cartesian_positions_angstrom": [[-4.377, 7.823, -15.353], [1.23, 9.348, -15.344], [-3.624, 4.548, -15.344], [1.951, 6.203, -15.281], [-5.237, 10.976, -15.27], [-6.945, 8.721, -15.268], [-2.112, 13.536, -15.27], [0.286, 3.948, -15.259], [-0.516, 7.212, -15.254], [-1.312, 10.316, -15.21], [-1.898, 3.322, -14.36], [-4.319, 12.998, -14.305], [-2.711, 6.475, -14.263], [2.891, 8.098, -14.216], [-3.547, 9.755, -14.173], [-5.838, 7.307, -13.666], [-6.774, 10.472, -13.545], [0.402, 5.815, -13.511], [-0.152, 9.15, -13.473], [-0.932, 12.151, -13.454], [-3.721, 7.93, -12.706], [-2.704, 13.471, -12.712], [-4.56, 11.368, -12.653], [-7.582, 8.436, -12.609], [-0.418, 3.808, -12.671], [2.563, 6.152, -12.59], [1.957, 9.762, -12.571], [-2.016, 10.232, -12.558], [-1.571, 6.096, -12.271], [0.435, 7.622, -11.902], [-2.582, 4.03, -11.625], [1.614, 4.018, -11.37], [-1.856, 8.114, -11.31], [-5.62, 8.112, -11.238], [2.653, 8.037, -11.157], [-2.87, 11.875, -11.105], [-2.088, 14.052, -10.037], [-1.97, 2.181, -10.032], [-2.019, 5.912, -9.916], [2.002, 5.992, -9.925], [-5.962, 10.134, -9.89], [-1.976, 10.011, -9.792], [-4.074, 5.961, -8.574], [0.006, 2.053, -8.537], [0.087, 10.043, -8.519], [-0.012, 6.025, -8.512], [-4.025, 14.042, -8.5], [-4.002, 10.012, -8.422], [-0.044, 0.023, -7.119], [-3.984, 4.011, -7.091], [-4.066, 7.962, -7.09], [-0.018, 8.035, -7.091], [0.038, 4.023, -7.076], [-3.971, 12.051, -7.054], [-1.966, 12.044, -5.654], [-6.067, 8.024, -5.673], [2.036, 4.017, -5.656], [1.988, 8.03, -5.669], [-1.984, 4.019, -5.666], [-2.036, 8.02, -5.681], [-2.007, 10.037, -4.256], [-6.022, 6.022, -4.256], [-6.022, 10.037, -4.256], [2.007, 6.022, -4.256], [2.007, 10.037, -4.256], [-2.007, 6.022, -4.256], [0.0, 10.037, -2.844], [-4.015, 6.022, -2.844], [-4.015, 10.037, -2.844], [-4.015, 14.051, -2.844], [0.0, 2.007, -2.844], [0.0, 6.022, -2.844], [0.0, 12.044, -1.422], [-4.015, 8.029, -1.422], [-4.015, 12.044, -1.422], [0.0, 0.0, -1.422], [0.0, 4.015, -1.422], [0.0, 8.029, -1.422], [-2.007, 12.044, 0.0], [-6.022, 8.029, 0.0], [2.007, 4.015, 0.0], [2.007, 8.029, 0.0], [-2.007, 4.015, 0.0], [-2.007, 8.029, 0.0], [-2.007, 10.037, 1.411], [-6.022, 6.022, 1.411], [-6.022, 10.037, 1.411], [2.007, 6.022, 1.411], [2.007, 10.037, 1.411], [-2.007, 6.022, 1.411], [0.0, 10.037, 2.822], [-4.015, 6.022, 2.822], [-4.015, 10.037, 2.822], [-4.015, 14.051, 2.822], [0.0, 2.007, 2.822], [0.0, 6.022, 2.822], [0.0, 12.044, 4.245], [-4.015, 8.029, 4.245], [-4.015, 12.044, 4.245], [0.0, 0.0, 4.245], [0.0, 4.015, 4.245], [0.0, 8.029, 4.245], [-2.009, 12.032, 5.664], [-6.019, 8.014, 5.672], [2.0, 3.997, 5.663], [2.001, 8.031, 5.645], [-2.006, 4.019, 5.68], [-2.006, 8.025, 5.664], [1.982, 6.023, 7.04], [1.976, 10.02, 7.076], [-2.02, 14.028, 7.087], [-6.013, 10.019, 7.089], [-1.994, 10.026, 7.084], [-1.987, 6.036, 7.102], [-0.028, 1.956, 8.448], [-4.018, 5.964, 8.483], [-4.074, 14.006, 8.466], [-3.985, 10.026, 8.503], [0.042, 6.088, 8.518], [-0.013, 10.015, 8.546], [-0.019, 4.008, 9.803], [3.925, 7.964, 9.883], [-4.069, 7.98, 9.868], [-4.046, 12.031, 9.94], [-3.924, 3.977, 9.982], [-0.055, 8.056, 10.043], [-6.092, 11.643, 11.213], [-2.014, 12.508, 11.244], [-6.103, 8.04, 11.306], [-2.116, 7.696, 11.38], [-1.89, 4.091, 11.356], [2.095, 8.6, 11.515], [-0.035, 8.103, 12.648], [-4.193, 15.653, 12.752], [-5.722, 6.268, 12.722], [-6.386, 9.842, 12.747], [-1.132, 2.438, 12.772], [0.773, 4.712, 12.858], [-1.725, 5.87, 12.807], [-0.941, 11.385, 12.94], [-2.522, 9.21, 13.023], [-3.41, 12.188, 13.064], [1.679, 6.737, 13.552], [-4.662, 8.41, 13.634], [-3.85, 5.291, 13.684], [0.753, 10.054, 13.746], [-5.539, 11.647, 13.904], [-3.248, 14.122, 14.379], [0.087, 1.221, 14.41], [-0.816, 4.334, 14.446], [-1.502, 7.631, 14.428], [-2.392, 10.857, 14.628], [0.653, 8.191, 15.37], [-5.014, 6.681, 15.368], [-5.79, 9.759, 15.422], [-0.187, 11.514, 15.463], [3.097, 7.294, 15.453], [1.388, 5.085, 15.48], [-1.692, 2.385, 15.485], [-2.47, 5.698, 15.499], [-3.242, 8.83, 15.544], [-4.069, 12.195, 15.582], [-1.008, 9.494, 16.515], [-1.862, 12.796, 16.517], [-6.729, 7.876, 16.493], [0.532, 3.069, 16.483], [-0.292, 6.308, 16.528], [-3.524, 7.096, 17.159], [-4.3, 10.304, 17.142], [-5.131, 13.569, 17.186], [2.094, 8.686, 17.154], [-2.665, 3.896, 17.141], [-0.069, 8.07, 18.196], [-0.859, 11.3, 18.159], [-5.69, 6.501, 18.19], [-6.492, 9.677, 18.162], [0.73, 4.846, 18.169], [-2.583, 9.06, 18.195], [-3.406, 12.273, 18.195], [-4.215, 15.497, 18.213], [-0.989, 2.607, 18.199], [-1.802, 5.852, 18.226], [0.83, 10.027, 19.216], [-3.994, 5.21, 19.223], [-4.775, 8.446, 19.228], [-5.596, 11.625, 19.222], [1.619, 6.81, 19.244], [-1.59, 7.63, 19.899], [-2.382, 10.836, 19.86], [-3.192, 14.058, 19.877], [0.028, 1.193, 19.884], [-0.778, 4.388, 19.876], [0.607, 8.269, 20.92], [-0.192, 11.441, 20.881], [-5.008, 6.658, 20.887], [-5.813, 9.852, 20.902], [1.411, 5.034, 20.907], [-3.283, 8.898, 20.958], [-4.082, 12.116, 20.907], [3.134, 7.268, 20.949], [-1.682, 2.44, 20.932], [-2.477, 5.653, 20.93], [-1.095, 9.519, 21.971], [-1.896, 12.718, 21.916], [-6.734, 7.892, 21.943], [0.506, 3.083, 21.937], [-0.298, 6.314, 21.941], [-3.478, 7.098, 22.582], [-4.291, 10.372, 22.599], [-5.105, 13.524, 22.616], [2.133, 8.676, 22.637], [-2.707, 3.869, 22.591]]}}, {"contact_face": "(100)", "contact_strains_percent": [-1.2, -2.2], "area_angstrom2": 96.7, "formula": "Al24As54Ga24Ge60Ni69", "electron_barrier_eV": 0.82, "hole_barrier_eV": 0.92, "interface_energy_J_per_m2": 1.26, "k_mesh": [6, 2, 1], "largest_force_eV_per_angstrom": 0.119, "relaxation_settled": true, "thickest_mixed_layer_angstrom": 0.0, "contact_atoms": 129, "contact_atoms_over_3.6_angstrom_from_the_semiconductors": 90, "structure_from_the_learned_potential": {"lattice_angstrom": [[4.015, 4.015, 0.0], [-12.044, 12.044, 0.0], [6.473, -2.556, 41.633]], "species": ["Ni", "Ni", "Ni", "Ni", "Ni", "Ni", "Ni", "Ni", "Ni", "Ni", "Ge", "Ge", "Ge", "Ge", "Ge", "Ge", "Ge", "Ge", "Ge", "Ge", "Ni", "Ni", "Ni", "Ni", "Ni", "Ni", "Ni", "Ni", "Ni", "Ni", "As", "As", "As", "As", "As", "As", "Al", "Al", "Al", "Al", "Al", "Al", "As", "As", "As", "As", "As", "As", "Ga", "Ga", "Ga", "Ga", "Ga", "Ga", "As", "As", "As", "As", "As", "As", "Al", "Al", "Al", "Al", "Al", "Al", "As", "As", "As", "As", "As", "As", "Ga", "Ga", "Ga", "Ga", "Ga", "Ga", "As", "As", "As", "As", "As", "As", "Al", "Al", "Al", "Al", "Al", "Al", "As", "As", "As", "As", "As", "As", "Ga", "Ga", "Ga", "Ga", "Ga", "Ga", "As", "As", "As", "As", "As", "As", "Al", "Al", "Al", "Al", "Al", "Al", "As", "As", "As", "As", "As", "As", "Ga", "Ga", "Ga", "Ga", "Ga", "Ga", "As", "As", "As", "As", "As", "As", "Ni", "Ni", "Ni", "Ni", "Ni", "Ni", "Ni", "Ni", "Ni", "Ge", "Ge", "Ge", "Ge", "Ge", "Ge", "Ge", "Ge", "Ge", "Ge", "Ni", "Ni", "Ni", "Ni", "Ni", "Ni", "Ni", "Ni", "Ni", "Ni", "Ge", "Ge", "Ge", "Ge", "Ge", "Ge", "Ge", "Ge", "Ge", "Ge", "Ni", "Ni", "Ni", "Ni", "Ni", "Ni", "Ni", "Ni", "Ni", "Ni", "Ge", "Ge", "Ge", "Ge", "Ge", "Ge", "Ge", "Ge", "Ge", "Ge", "Ni", "Ni", "Ni", "Ni", "Ni", "Ni", "Ni", "Ni", "Ni", "Ni", "Ge", "Ge", "Ge", "Ge", "Ge", "Ge", "Ge", "Ge", "Ge", "Ge", "Ni", "Ni", "Ni", "Ni", "Ni", "Ni", "Ni", "Ni", "Ni", "Ni", "Ge", "Ge", "Ge", "Ge", "Ge", "Ge", "Ge", "Ge", "Ge", "Ge"], "cartesian_positions_angstrom": [[-3.829, 4.404, -15.521], [-11.121, 11.711, -15.389], [-6.292, 6.972, -15.426], [-3.565, 7.274, -15.459], [-8.694, 9.232, -15.334], [-1.546, 2.221, -15.42], [1.194, 2.509, -15.38], [-1.153, 4.804, -15.404], [-8.361, 12.061, -15.277], [-5.964, 9.605, -15.288], [-1.899, 8.866, -14.546], [2.812, 4.146, -14.47], [0.387, 6.369, -14.319], [-4.303, 11.074, -14.252], [-6.742, 13.717, -14.154], [-2.834, 5.599, -13.844], [-10.02, 12.931, -13.757], [-7.611, 10.408, -13.671], [-5.154, 7.97, -13.615], [-0.458, 3.267, -13.585], [-2.994, 7.678, -12.981], [1.692, 2.996, -12.882], [-0.368, 8.088, -12.843], [-4.938, 12.712, -12.732], [-7.727, 15.54, -12.755], [2.005, 5.65, -12.682], [-7.99, 12.47, -12.66], [-0.869, 5.392, -12.653], [-2.518, 10.191, -12.62], [-5.548, 10.057, -12.564], [-6.892, 8.24, -11.536], [-2.392, 3.894, -11.555], [-9.898, 11.928, -11.292], [2.718, 3.963, -11.125], [-6.368, 11.981, -11.118], [-1.878, 8.147, -11.127], [-1.981, 5.926, -10.063], [-6.109, 6.28, -10.008], [-1.983, 2.013, -9.972], [-10.025, 13.966, -9.926], [-6.048, 9.928, -9.872], [-5.961, 13.999, -9.803], [-4.025, 6.087, -8.647], [-0.004, 5.977, -8.586], [0.007, 2.069, -8.533], [-4.017, 10.032, -8.513], [-8.024, 14.041, -8.476], [-8.003, 10.004, -8.403], [-0.026, 8.053, -7.205], [-0.012, 0.024, -7.114], [-3.974, 8.004, -7.112], [0.007, 4.036, -7.074], [-8.021, 12.057, -7.043], [-4.027, 12.008, -7.033], [-6.023, 12.039, -5.634], [-10.053, 12.048, -5.67], [-1.98, 8.028, -5.695], [-5.992, 8.017, -5.676], [2.013, 4.024, -5.668], [-2.046, 4.022, -5.71], [-6.022, 10.037, -4.256], [-10.037, 10.037, -4.256], [-2.007, 6.022, -4.256], [-6.022, 6.022, -4.256], [2.007, 2.007, -4.256], [-2.007, 2.007, -4.256], [-4.015, 10.037, -2.844], [-8.029, 10.037, -2.844], [0.0, 6.022, -2.844], [-4.015, 6.022, -2.844], [-8.029, 14.051, -2.844], [0.0, 2.007, -2.844], [-8.029, 8.029, -1.422], [-8.029, 12.044, -1.422], [-4.015, 4.015, -1.422], [-4.015, 8.029, -1.422], [0.0, 0.0, -1.422], [0.0, 4.015, -1.422], [-6.022, 12.044, 0.0], [-10.037, 12.044, 0.0], [-2.007, 8.029, 0.0], [-6.022, 8.029, 0.0], [2.007, 4.015, 0.0], [-2.007, 4.015, 0.0], [-6.022, 10.037, 1.411], [-10.037, 10.037, 1.411], [-2.007, 6.022, 1.411], [-6.022, 6.022, 1.411], [2.007, 2.007, 1.411], [-2.007, 2.007, 1.411], [-4.015, 10.037, 2.822], [-8.029, 10.037, 2.822], [0.0, 6.022, 2.822], [-4.015, 6.022, 2.822], [-8.029, 14.051, 2.822], [0.0, 2.007, 2.822], [-8.029, 8.029, 4.245], [-8.029, 12.044, 4.245], [-4.015, 4.015, 4.245], [-4.015, 8.029, 4.245], [0.0, 0.0, 4.245], [0.0, 4.015, 4.245], [-6.018, 12.057, 5.673], [-10.037, 12.054, 5.678], [-2.006, 8.035, 5.689], [-6.022, 8.018, 5.665], [2.007, 4.0, 5.681], [-2.009, 3.995, 5.676], [-6.019, 10.028, 7.038], [-10.006, 10.056, 7.077], [-1.986, 6.005, 7.075], [1.979, 5.999, 7.093], [1.971, 2.005, 7.106], [-6.024, 6.038, 7.105], [-8.011, 14.025, 8.459], [-3.986, 6.027, 8.475], [-4.069, 10.073, 8.493], [-7.977, 10.04, 8.504], [-0.056, 2.027, 8.536], [-0.007, 5.942, 8.547], [-12.02, 12.012, 9.846], [0.024, 8.002, 9.846], [-3.898, 8.067, 9.875], [-7.906, 12.042, 9.912], [-4.069, 12.074, 9.943], [-0.148, 3.978, 10.064], [-5.992, 7.599, 11.141], [-9.966, 12.17, 11.193], [-1.932, 8.076, 11.34], [2.023, 3.781, 11.372], [-5.967, 12.66, 11.543], [-2.218, 4.064, 11.559], [1.643, 5.895, 12.555], [-7.567, 11.219, 12.633], [-7.795, 8.317, 12.674], [-2.578, 6.193, 12.678], [-0.151, 3.885, 12.732], [-9.972, 13.789, 12.794], [-5.665, 5.989, 12.76], [-10.228, 10.656, 12.846], [-5.216, 8.673, 12.933], [-5.457, 10.83, 13.6], [-0.48, 6.059, 13.61], [-7.882, 13.265, 13.731], [-3.086, 8.296, 13.727], [1.843, 3.712, 13.934], [-3.873, 5.144, 14.235], [-8.549, 9.976, 14.319], [-11.038, 12.403, 14.375], [-1.357, 2.814, 14.444], [-6.343, 7.522, 14.489], [-2.17, 6.731, 15.319], [-7.035, 11.593, 15.352], [0.132, 4.474, 15.411], [-9.428, 14.015, 15.41], [-4.698, 9.172, 15.393], [-4.416, 11.921, 15.423], [-6.65, 14.291, 15.433], [-1.893, 9.431, 15.405], [0.485, 7.139, 15.423], [2.994, 4.762, 15.544], [-6.779, 9.495, 16.448], [-9.134, 11.898, 16.432], [0.506, 2.333, 16.492], [-1.977, 4.671, 16.438], [-4.302, 7.033, 16.387], [-3.536, 10.278, 17.052], [-5.95, 12.683, 17.109], [-8.292, 15.113, 17.105], [1.272, 5.524, 17.124], [-1.146, 7.865, 17.083], [-5.115, 8.661, 18.052], [-7.53, 11.103, 18.1], [-9.917, 13.529, 18.084], [-0.331, 3.923, 18.104], [-2.737, 6.295, 18.092], [-7.846, 8.348, 18.151], [-10.227, 10.78, 18.158], [-0.634, 1.164, 18.167], [-3.069, 3.598, 18.178], [-5.448, 5.966, 18.119], [-5.412, 10.76, 19.14], [-7.829, 13.202, 19.157], [1.778, 3.591, 19.145], [-0.64, 6.013, 19.167], [-3.02, 8.402, 19.138], [-6.206, 7.577, 19.79], [-8.623, 9.962, 19.803], [-11.051, 12.409, 19.782], [-1.442, 2.793, 19.8], [-3.852, 5.211, 19.817], [-4.613, 9.161, 20.813], [-7.021, 11.555, 20.778], [-9.467, 14.013, 20.769], [0.156, 4.386, 20.793], [-2.26, 6.803, 20.815], [-4.287, 11.867, 20.854], [-6.712, 14.323, 20.844], [2.898, 4.708, 20.846], [0.471, 7.123, 20.871], [-1.934, 9.503, 20.876], [-6.714, 9.453, 21.863], [-9.126, 11.91, 21.817], [0.476, 2.285, 21.842], [-1.949, 4.7, 21.865], [-4.354, 7.066, 21.906], [-3.524, 10.269, 22.55], [-5.905, 12.682, 22.469], [-8.348, 15.13, 22.462], [1.272, 5.505, 22.494], [-1.156, 7.888, 22.538], [-5.108, 8.691, 23.56], [-7.508, 11.096, 23.456], [-9.938, 13.527, 23.454], [-0.317, 3.914, 23.482], [-2.735, 6.283, 23.562], [-7.835, 8.37, 23.582], [-10.251, 10.781, 23.494], [-0.636, 1.166, 23.54], [-3.065, 3.593, 23.574], [-5.438, 5.952, 23.636], [-5.445, 10.807, 24.59], [-7.813, 13.213, 24.464], [1.783, 3.566, 24.531], [-0.617, 6.007, 24.584], [-3.008, 8.359, 24.663], [-6.243, 7.572, 25.256], [-8.652, 10.046, 25.163], [-11.052, 12.363, 25.135], [-1.437, 2.808, 25.177], [-3.819, 5.16, 25.3]]}, "structure_relaxed_in_r2scan": {"lattice_angstrom": [[4.015, 4.015, 0.0], [-12.044, 12.044, 0.0], [6.492, -2.543, 41.625]], "species": ["Ni", "Ni", "Ni", "Ni", "Ni", "Ni", "Ni", "Ni", "Ni", "Ni", "Ge", "Ge", "Ge", "Ge", "Ge", "Ge", "Ge", "Ge", "Ge", "Ge", "Ni", "Ni", "Ni", "Ni", "Ni", "Ni", "Ni", "Ni", "Ni", "Ni", "As", "As", "As", "As", "As", "As", "Al", "Al", "Al", "Al", "Al", "Al", "As", "As", "As", "As", "As", "As", "Ga", "Ga", "Ga", "Ga", "Ga", "Ga", "As", "As", "As", "As", "As", "As", "Al", "Al", "Al", "Al", "Al", "Al", "As", "As", "As", "As", "As", "As", "Ga", "Ga", "Ga", "Ga", "Ga", "Ga", "As", "As", "As", "As", "As", "As", "Al", "Al", "Al", "Al", "Al", "Al", "As", "As", "As", "As", "As", "As", "Ga", "Ga", "Ga", "Ga", "Ga", "Ga", "As", "As", "As", "As", "As", "As", "Al", "Al", "Al", "Al", "Al", "Al", "As", "As", "As", "As", "As", "As", "Ga", "Ga", "Ga", "Ga", "Ga", "Ga", "As", "As", "As", "As", "As", "As", "Ni", "Ni", "Ni", "Ni", "Ni", "Ni", "Ni", "Ni", "Ni", "Ge", "Ge", "Ge", "Ge", "Ge", "Ge", "Ge", "Ge", "Ge", "Ge", "Ni", "Ni", "Ni", "Ni", "Ni", "Ni", "Ni", "Ni", "Ni", "Ni", "Ge", "Ge", "Ge", "Ge", "Ge", "Ge", "Ge", "Ge", "Ge", "Ge", "Ni", "Ni", "Ni", "Ni", "Ni", "Ni", "Ni", "Ni", "Ni", "Ni", "Ge", "Ge", "Ge", "Ge", "Ge", "Ge", "Ge", "Ge", "Ge", "Ge", "Ni", "Ni", "Ni", "Ni", "Ni", "Ni", "Ni", "Ni", "Ni", "Ni", "Ge", "Ge", "Ge", "Ge", "Ge", "Ge", "Ge", "Ge", "Ge", "Ge", "Ni", "Ni", "Ni", "Ni", "Ni", "Ni", "Ni", "Ni", "Ni", "Ni", "Ge", "Ge", "Ge", "Ge", "Ge", "Ge", "Ge", "Ge", "Ge", "Ge"], "cartesian_positions_angstrom": [[-3.823, 4.407, -15.506], [-11.116, 11.754, -15.356], [-6.293, 6.962, -15.424], [-3.575, 7.274, -15.46], [-8.712, 9.245, -15.293], [-1.565, 2.242, -15.364], [1.175, 2.526, -15.329], [-1.177, 4.8, -15.368], [-8.393, 12.071, -15.242], [-5.988, 9.59, -15.271], [-1.898, 8.854, -14.558], [2.82, 4.163, -14.432], [0.347, 6.367, -14.307], [-4.32, 11.059, -14.263], [-6.779, 13.71, -14.146], [-2.874, 5.614, -13.802], [-10.04, 12.974, -13.698], [-7.605, 10.418, -13.642], [-5.168, 7.938, -13.599], [-0.483, 3.297, -13.511], [-3.011, 7.712, -12.984], [1.68, 3.054, -12.844], [-0.385, 8.093, -12.82], [-4.895, 12.699, -12.711], [-7.715, 15.513, -12.73], [1.95, 5.729, -12.631], [-8.005, 12.441, -12.615], [-0.902, 5.44, -12.604], [-2.532, 10.204, -12.615], [-5.543, 10.022, -12.558], [-6.875, 8.238, -11.509], [-2.428, 3.93, -11.527], [-9.93, 11.95, -11.256], [2.728, 4.01, -11.108], [-6.337, 11.973, -11.123], [-1.913, 8.078, -11.115], [-1.955, 5.888, -10.004], [-6.109, 6.234, -10.025], [-1.995, 2.03, -9.959], [-10.037, 14.006, -9.947], [-6.034, 9.931, -9.858], [-5.969, 14.004, -9.807], [-4.03, 6.082, -8.638], [0.007, 5.961, -8.538], [0.001, 2.072, -8.525], [-4.0, 10.028, -8.507], [-8.038, 14.035, -8.484], [-8.001, 10.009, -8.409], [-0.029, 8.05, -7.203], [-0.011, 0.021, -7.127], [-3.979, 8.007, -7.115], [0.013, 4.021, -7.056], [-8.02, 12.054, -7.048], [-4.015, 12.013, -7.047], [-6.013, 12.04, -5.636], [-10.054, 12.05, -5.671], [-1.989, 8.024, -5.69], [-5.994, 8.013, -5.67], [2.019, 4.023, -5.66], [-2.043, 4.029, -5.706], [-6.022, 10.037, -4.256], [-10.037, 10.037, -4.256], [-2.007, 6.022, -4.256], [-6.022, 6.022, -4.256], [2.007, 2.007, -4.256], [-2.007, 2.007, -4.256], [-4.015, 10.037, -2.844], [-8.029, 10.037, -2.844], [0.0, 6.022, -2.844], [-4.015, 6.022, -2.844], [-8.029, 14.051, -2.844], [0.0, 2.007, -2.844], [-8.029, 8.029, -1.422], [-8.029, 12.044, -1.422], [-4.015, 4.015, -1.422], [-4.015, 8.029, -1.422], [0.0, 0.0, -1.422], [0.0, 4.015, -1.422], [-6.022, 12.044, 0.0], [-10.037, 12.044, 0.0], [-2.007, 8.029, 0.0], [-6.022, 8.029, 0.0], [2.007, 4.015, 0.0], [-2.007, 4.015, 0.0], [-6.022, 10.037, 1.411], [-10.037, 10.037, 1.411], [-2.007, 6.022, 1.411], [-6.022, 6.022, 1.411], [2.007, 2.007, 1.411], [-2.007, 2.007, 1.411], [-4.015, 10.037, 2.822], [-8.029, 10.037, 2.822], [0.0, 6.022, 2.822], [-4.015, 6.022, 2.822], [-8.029, 14.051, 2.822], [0.0, 2.007, 2.822], [-8.029, 8.029, 4.245], [-8.029, 12.044, 4.245], [-4.015, 4.015, 4.245], [-4.015, 8.029, 4.245], [0.0, 0.0, 4.245], [0.0, 4.015, 4.245], [-6.023, 12.063, 5.662], [-10.038, 12.055, 5.673], [-2.009, 8.037, 5.685], [-6.022, 8.018, 5.65], [2.01, 3.992, 5.67], [-2.014, 3.999, 5.661], [-6.015, 10.03, 7.032], [-10.018, 10.055, 7.094], [-1.991, 6.006, 7.076], [1.97, 5.999, 7.08], [1.978, 2.0, 7.121], [-6.03, 6.042, 7.119], [-8.016, 14.006, 8.489], [-3.984, 6.047, 8.48], [-4.08, 10.086, 8.496], [-7.974, 10.046, 8.481], [-0.069, 2.019, 8.51], [-0.006, 5.96, 8.532], [-12.035, 12.027, 9.849], [-0.001, 8.014, 9.847], [-3.918, 8.084, 9.906], [-7.884, 12.003, 9.95], [-4.075, 12.095, 9.94], [-0.182, 3.98, 10.036], [-6.022, 7.588, 11.119], [-9.975, 12.196, 11.164], [-1.944, 8.072, 11.328], [1.991, 3.801, 11.351], [-5.975, 12.698, 11.542], [-2.216, 4.089, 11.516], [1.723, 5.915, 12.509], [-7.54, 11.223, 12.614], [-7.826, 8.344, 12.674], [-2.49, 6.188, 12.677], [-0.157, 3.928, 12.705], [-9.982, 13.826, 12.738], [-5.676, 5.968, 12.746], [-10.227, 10.692, 12.815], [-5.229, 8.686, 12.89], [-5.442, 10.847, 13.583], [-0.408, 6.094, 13.598], [-7.897, 13.294, 13.673], [-3.096, 8.284, 13.71], [1.838, 3.752, 13.897], [-3.851, 5.168, 14.218], [-8.542, 10.011, 14.314], [-11.033, 12.451, 14.378], [-1.319, 2.825, 14.427], [-6.316, 7.534, 14.467], [-2.156, 6.733, 15.307], [-7.027, 11.643, 15.32], [0.154, 4.468, 15.413], [-9.42, 14.05, 15.393], [-4.688, 9.184, 15.354], [-4.394, 11.938, 15.404], [-6.654, 14.313, 15.395], [-1.912, 9.445, 15.385], [0.509, 7.15, 15.434], [2.987, 4.758, 15.539], [-6.765, 9.532, 16.42], [-9.124, 11.929, 16.419], [0.515, 2.34, 16.489], [-1.954, 4.687, 16.433], [-4.293, 7.041, 16.348], [-3.527, 10.291, 17.034], [-5.938, 12.707, 17.094], [-8.279, 15.125, 17.111], [1.282, 5.531, 17.137], [-1.132, 7.881, 17.067], [-5.099, 8.674, 18.026], [-7.515, 11.128, 18.103], [-9.917, 13.547, 18.098], [-0.329, 3.928, 18.126], [-2.727, 6.312, 18.086], [-7.826, 8.374, 18.126], [-10.2, 10.805, 18.155], [-0.617, 1.181, 18.176], [-3.051, 3.619, 18.176], [-5.428, 5.992, 18.103], [-5.394, 10.775, 19.116], [-7.813, 13.232, 19.138], [1.784, 3.609, 19.152], [-0.629, 6.032, 19.154], [-3.009, 8.428, 19.115], [-6.19, 7.602, 19.771], [-8.601, 9.974, 19.793], [-11.034, 12.423, 19.796], [-1.442, 2.808, 19.816], [-3.847, 5.232, 19.803], [-4.607, 9.172, 20.819], [-7.007, 11.566, 20.769], [-9.454, 14.024, 20.781], [0.151, 4.404, 20.813], [-2.266, 6.826, 20.814], [-4.27, 11.875, 20.838], [-6.69, 14.327, 20.842], [2.91, 4.718, 20.85], [0.46, 7.154, 20.868], [-1.933, 9.524, 20.872], [-6.71, 9.462, 21.855], [-9.108, 11.913, 21.814], [0.487, 2.294, 21.844], [-1.957, 4.727, 21.87], [-4.354, 7.086, 21.911], [-3.53, 10.283, 22.565], [-5.887, 12.677, 22.478], [-8.331, 15.136, 22.481], [1.272, 5.527, 22.505], [-1.173, 7.908, 22.561], [-5.118, 8.711, 23.574], [-7.498, 11.092, 23.462], [-9.923, 13.519, 23.458], [-0.323, 3.929, 23.472], [-2.753, 6.301, 23.573], [-7.813, 8.382, 23.587], [-10.224, 10.78, 23.483], [-0.632, 1.184, 23.538], [-3.073, 3.612, 23.563], [-5.449, 5.987, 23.634], [-5.439, 10.844, 24.615], [-7.789, 13.225, 24.465], [1.785, 3.569, 24.523], [-0.624, 6.02, 24.588], [-3.007, 8.385, 24.678], [-6.236, 7.608, 25.303], [-8.642, 10.067, 25.192], [-11.041, 12.362, 25.135], [-1.44, 2.826, 25.17], [-3.832, 5.176, 25.315]]}}, {"contact_face": "(010)", "contact_strains_percent": [6.9, -2.2], "area_angstrom2": 64.5, "formula": "Al16As34Ga16Ge34Ni36", "electron_barrier_eV": 1.04, "hole_barrier_eV": 0.7, "interface_energy_J_per_m2": 1.18, "rough_electron_barriers_at_the_semiconductors_upper_and_lower_faces_from_the_field_in_its_middle_eV": [0.98, 1.11], "k_mesh": [4, 4, 1], "largest_force_eV_per_angstrom": 0.087, "relaxation_settled": true, "thickest_mixed_layer_angstrom": 0.0, "contact_atoms": 70, "contact_atoms_over_3.6_angstrom_from_the_semiconductors": 45, "structure_from_the_learned_potential": {"lattice_angstrom": [[8.029, 0.0, 0.0], [0.0, 8.029, 0.0], [-2.053, -1.742, 38.049]], "species": ["Ni", "Ni", "Ge", "Ni", "Ni", "Ge", "Ge", "Ge", "Ni", "Ge", "Ni", "Ge", "Ge", "Ge", "Ni", "Ni", "Ni", "As", "As", "As", "As", "Al", "Al", "Al", "Al", "As", "As", "As", "As", "Ga", "Ga", "Ga", "Ga", "As", "As", "As", "As", "Al", "Al", "Al", "Al", "As", "As", "As", "As", "Ga", "Ga", "Ga", "Ga", "As", "As", "As", "As", "Al", "Al", "Al", "Al", "As", "As", "As", "As", "Ga", "Ga", "Ga", "Ga", "As", "As", "As", "As", "Al", "Al", "Al", "Al", "As", "As", "As", "As", "Ga", "Ga", "Ga", "Ga", "As", "As", "Ge", "Ge", "Ni", "Ni", "Ni", "Ni", "Ni", "Ge", "Ge", "Ni", "Ni", "Ge", "Ge", "Ni", "Ni", "Ni", "Ni", "Ge", "Ge", "Ge", "Ge", "Ge", "Ge", "Ge", "Ge", "Ni", "Ni", "Ni", "Ni", "Ni", "Ni", "Ni", "Ni", "Ge", "Ge", "Ge", "Ge", "Ge", "Ge", "Ge", "Ge", "Ni", "Ni", "Ni", "Ni", "Ni", "Ni", "Ni", "Ni", "Ge", "Ge", "Ge", "Ge"], "cartesian_positions_angstrom": [[0.118, 3.857, -14.828], [4.165, 7.877, -14.821], [2.477, 3.701, -14.779], [1.671, 1.349, -14.766], [5.608, 5.381, -14.742], [6.524, 7.662, -14.704], [1.752, 7.056, -14.698], [5.776, 3.051, -14.695], [1.65, 5.27, -13.203], [3.449, 1.554, -13.2], [5.799, 1.299, -13.166], [0.088, 2.182, -13.152], [3.922, 6.215, -13.152], [7.356, 5.345, -13.071], [0.123, 7.799, -12.926], [4.017, 3.902, -12.914], [4.149, 7.985, -11.733], [5.86, 4.136, -11.397], [2.113, 3.862, -11.399], [1.874, 7.92, -11.288], [6.408, 8.022, -11.268], [6.134, 2.085, -9.979], [2.01, 1.908, -9.909], [1.961, 5.898, -9.919], [5.918, 6.035, -9.884], [4.08, 2.007, -8.592], [7.978, 5.995, -8.526], [0.032, 2.058, -8.494], [3.946, 6.042, -8.484], [8.027, 8.032, -7.128], [4.024, 4.003, -7.116], [4.014, 0.036, -7.089], [8.033, 4.037, -7.052], [6.026, -0.001, -5.671], [6.019, 4.01, -5.654], [2.001, 0.009, -5.672], [2.021, 4.016, -5.656], [6.022, 6.022, -4.256], [6.022, 2.007, -4.256], [2.007, 6.022, -4.256], [2.007, 2.007, -4.256], [0.0, 6.022, -2.844], [0.0, 2.007, -2.844], [4.015, 6.022, -2.844], [4.015, 2.007, -2.844], [0.0, 0.0, -1.422], [0.0, 4.015, -1.422], [4.015, 0.0, -1.422], [4.015, 4.015, -1.422], [6.022, 0.0, 0.0], [6.022, 4.015, 0.0], [2.007, 0.0, 0.0], [2.007, 4.015, 0.0], [6.022, 6.022, 1.411], [6.022, 2.007, 1.411], [2.007, 6.022, 1.411], [2.007, 2.007, 1.411], [0.0, 6.022, 2.822], [0.0, 2.007, 2.822], [4.015, 6.022, 2.822], [4.015, 2.007, 2.822], [0.0, 0.0, 4.245], [0.0, 4.015, 4.245], [4.015, 0.0, 4.245], [4.015, 4.015, 4.245], [6.021, -0.008, 5.685], [6.028, 4.003, 5.673], [2.003, -0.009, 5.661], [2.015, 4.013, 5.676], [2.016, 1.994, 7.065], [6.034, 6.004, 7.074], [2.039, 6.024, 7.088], [6.017, 2.003, 7.111], [0.014, 6.083, 8.497], [4.048, 5.992, 8.503], [0.022, 2.01, 8.503], [3.989, 1.934, 8.513], [8.042, 4.073, 9.842], [3.808, 3.965, 9.865], [4.04, 7.961, 9.976], [0.084, 0.038, 9.994], [6.112, 0.149, 11.442], [2.093, 7.846, 11.456], [2.008, 4.349, 11.643], [5.448, 3.783, 11.68], [6.313, 5.945, 11.971], [2.09, 2.07, 12.059], [7.744, 3.616, 12.063], [6.004, 1.92, 13.093], [2.176, 6.153, 13.204], [4.501, 5.908, 13.357], [3.734, 1.295, 13.403], [3.607, 3.642, 13.424], [7.524, 7.69, 13.458], [0.329, 1.866, 13.447], [7.935, 5.414, 13.484], [3.636, 7.571, 14.979], [7.674, 3.606, 14.988], [2.112, 2.105, 15.049], [6.155, 6.078, 15.088], [1.298, 7.739, 14.972], [5.342, 3.707, 14.977], [2.01, 4.483, 14.996], [5.947, 0.413, 15.036], [3.774, 1.267, 16.662], [7.817, 5.3, 16.703], [4.433, 5.94, 16.689], [0.408, 1.945, 16.679], [3.612, 3.605, 16.667], [7.627, 7.636, 16.689], [2.109, 6.146, 16.705], [6.113, 2.117, 16.686], [3.634, 7.607, 18.322], [7.642, 3.591, 18.337], [2.133, 2.089, 18.328], [6.146, 6.106, 18.339], [1.298, 7.791, 18.339], [5.306, 3.766, 18.335], [1.96, 4.418, 18.332], [5.969, 0.413, 18.343], [3.785, 1.27, 19.992], [7.803, 5.3, 19.989], [4.436, 5.96, 19.989], [0.421, 1.95, 19.982], [3.602, 3.614, 19.987], [7.622, 7.637, 19.991], [2.109, 6.127, 19.976], [6.116, 2.116, 20.005], [3.645, 7.6, 21.655], [7.629, 3.608, 21.638], [2.138, 2.085, 21.618], [6.15, 6.089, 21.628], [1.318, 7.788, 21.605], [5.284, 3.784, 21.637], [1.927, 4.416, 21.612], [5.953, 0.378, 21.628]]}, "structure_relaxed_in_r2scan": {"lattice_angstrom": [[8.029, 0.0, 0.0], [0.0, 8.029, 0.0], [-2.03, -1.742, 38.147]], "species": ["Ni", "Ni", "Ge", "Ni", "Ni", "Ge", "Ge", "Ge", "Ni", "Ge", "Ni", "Ge", "Ge", "Ge", "Ni", "Ni", "Ni", "As", "As", "As", "As", "Al", "Al", "Al", "Al", "As", "As", "As", "As", "Ga", "Ga", "Ga", "Ga", "As", "As", "As", "As", "Al", "Al", "Al", "Al", "As", "As", "As", "As", "Ga", "Ga", "Ga", "Ga", "As", "As", "As", "As", "Al", "Al", "Al", "Al", "As", "As", "As", "As", "Ga", "Ga", "Ga", "Ga", "As", "As", "As", "As", "Al", "Al", "Al", "Al", "As", "As", "As", "As", "Ga", "Ga", "Ga", "Ga", "As", "As", "Ge", "Ge", "Ni", "Ni", "Ni", "Ni", "Ni", "Ge", "Ge", "Ni", "Ni", "Ge", "Ge", "Ni", "Ni", "Ni", "Ni", "Ge", "Ge", "Ge", "Ge", "Ge", "Ge", "Ge", "Ge", "Ni", "Ni", "Ni", "Ni", "Ni", "Ni", "Ni", "Ni", "Ge", "Ge", "Ge", "Ge", "Ge", "Ge", "Ge", "Ge", "Ni", "Ni", "Ni", "Ni", "Ni", "Ni", "Ni", "Ni", "Ge", "Ge", "Ge", "Ge"], "cartesian_positions_angstrom": [[0.092, 3.856, -14.906], [4.138, 7.87, -14.944], [2.468, 3.701, -14.836], [1.658, 1.36, -14.833], [5.595, 5.377, -14.766], [6.53, 7.604, -14.761], [1.747, 7.053, -14.739], [5.763, 3.051, -14.741], [1.654, 5.242, -13.268], [3.449, 1.563, -13.305], [5.783, 1.232, -13.301], [0.009, 2.126, -13.276], [3.903, 6.241, -13.225], [7.365, 5.305, -13.107], [0.132, 7.747, -12.938], [4.049, 3.915, -12.924], [4.111, 8.016, -11.804], [5.857, 4.138, -11.374], [2.166, 3.928, -11.397], [1.868, 7.917, -11.262], [6.36, 8.054, -11.3], [6.124, 2.093, -9.961], [2.008, 1.941, -9.928], [2.004, 5.917, -9.89], [5.937, 6.054, -9.884], [4.066, 2.009, -8.562], [7.993, 5.984, -8.51], [0.036, 2.062, -8.475], [3.978, 6.042, -8.446], [8.035, 8.026, -7.121], [4.029, 3.999, -7.096], [4.02, 0.036, -7.074], [8.031, 4.035, -7.037], [6.038, 0.002, -5.674], [6.014, 4.01, -5.65], [2.0, 0.008, -5.673], [2.027, 4.013, -5.659], [6.022, 6.022, -4.256], [6.022, 2.007, -4.256], [2.007, 6.022, -4.256], [2.007, 2.007, -4.256], [0.0, 6.022, -2.844], [0.0, 2.007, -2.844], [4.015, 6.022, -2.844], [4.015, 2.007, -2.844], [0.0, 0.0, -1.422], [0.0, 4.015, -1.422], [4.015, 0.0, -1.422], [4.015, 4.015, -1.422], [6.022, 0.0, 0.0], [6.022, 4.015, 0.0], [2.007, 0.0, 0.0], [2.007, 4.015, 0.0], [6.022, 6.022, 1.411], [6.022, 2.007, 1.411], [2.007, 6.022, 1.411], [2.007, 2.007, 1.411], [0.0, 6.022, 2.822], [0.0, 2.007, 2.822], [4.015, 6.022, 2.822], [4.015, 2.007, 2.822], [0.0, 0.0, 4.245], [0.0, 4.015, 4.245], [4.015, 0.0, 4.245], [4.015, 4.015, 4.245], [6.021, 0.011, 5.671], [6.025, 4.0, 5.662], [2.003, -0.001, 5.65], [2.011, 4.027, 5.666], [2.01, 2.005, 7.055], [6.031, 6.013, 7.055], [2.026, 6.04, 7.08], [6.008, 2.013, 7.107], [-0.0, 6.093, 8.487], [4.045, 6.015, 8.478], [0.018, 2.039, 8.488], [3.98, 1.965, 8.514], [8.054, 4.086, 9.87], [3.805, 4.007, 9.876], [4.035, 7.977, 9.966], [0.076, 0.063, 9.967], [6.111, 0.153, 11.442], [2.068, 7.853, 11.412], [2.006, 4.326, 11.66], [5.446, 3.781, 11.689], [6.302, 5.953, 11.967], [2.096, 2.051, 12.082], [7.727, 3.607, 12.089], [6.002, 1.922, 13.093], [2.162, 6.173, 13.166], [4.493, 5.915, 13.354], [3.742, 1.287, 13.431], [3.615, 3.632, 13.433], [7.5, 7.689, 13.492], [0.345, 1.847, 13.477], [7.926, 5.419, 13.483], [3.634, 7.558, 14.971], [7.689, 3.603, 14.987], [2.115, 2.115, 15.099], [6.147, 6.065, 15.116], [1.295, 7.762, 14.989], [5.35, 3.722, 14.994], [2.008, 4.489, 15.0], [5.927, 0.405, 15.044], [3.773, 1.245, 16.673], [7.832, 5.291, 16.693], [4.418, 5.936, 16.695], [0.397, 1.936, 16.686], [3.62, 3.603, 16.671], [7.62, 7.64, 16.694], [2.101, 6.145, 16.722], [6.102, 2.114, 16.692], [3.639, 7.603, 18.361], [7.646, 3.586, 18.347], [2.129, 2.081, 18.314], [6.154, 6.096, 18.32], [1.298, 7.792, 18.353], [5.317, 3.762, 18.337], [1.956, 4.418, 18.349], [5.965, 0.407, 18.362], [3.792, 1.268, 20.013], [7.801, 5.288, 20.002], [4.449, 5.945, 20.003], [0.428, 1.952, 19.998], [3.607, 3.61, 19.974], [7.625, 7.632, 20.009], [2.11, 6.124, 20.024], [6.117, 2.105, 20.038], [3.671, 7.583, 21.706], [7.623, 3.608, 21.677], [2.155, 2.076, 21.647], [6.163, 6.076, 21.663], [1.325, 7.802, 21.631], [5.271, 3.777, 21.666], [1.934, 4.394, 21.639], [5.965, 0.374, 21.667]]}}, {"contact_face": "(100)", "contact_strains_percent": [-0.0, -6.0], "area_angstrom2": 112.8, "formula": "Al28As63Ga28Ge48Ni62", "electron_barrier_eV": 0.79, "hole_barrier_eV": 0.95, "interface_energy_J_per_m2": 1.24, "k_mesh": [4, 2, 1], "largest_force_eV_per_angstrom": 0.04, "relaxation_settled": true, "thickest_mixed_layer_angstrom": 0.1, "contact_atoms": 110, "contact_atoms_over_3.6_angstrom_from_the_semiconductors": 65, "structure_from_the_learned_potential": {"lattice_angstrom": [[4.015, 8.029, 0.0], [-12.044, 4.015, 0.0], [2.6, 2.756, 36.531]], "species": ["Ni", "Ni", "Ni", "Ni", "Ni", "Ni", "Ni", "Ni", "Ni", "Ni", "Ni", "Ni", "Ge", "Ge", "Ge", "Ge", "Ge", "Ge", "Ge", "Ge", "Ge", "Ge", "Ge", "Ge", "Ni", "Ni", "Ni", "Ni", "Ni", "Ni", "Ni", "Ni", "Ni", "Ni", "Ni", "Ni", "As", "Ni", "Ni", "As", "As", "As", "As", "As", "As", "Al", "Al", "Al", "Al", "Al", "Al", "Al", "As", "As", "As", "As", "As", "As", "As", "Ga", "Ga", "Ga", "Ga", "Ga", "Ga", "Ga", "As", "As", "As", "As", "As", "As", "As", "Al", "Al", "Al", "Al", "Al", "Al", "Al", "As", "As", "As", "As", "As", "As", "As", "Ga", "Ga", "Ga", "Ga", "Ga", "Ga", "Ga", "As", "As", "As", "As", "As", "As", "As", "Al", "Al", "Al", "Al", "Al", "Al", "Al", "As", "As", "As", "As", "As", "As", "As", "Ga", "Ga", "Ga", "Ga", "Ga", "Ga", "Ga", "As", "As", "As", "As", "As", "As", "As", "Al", "Al", "Al", "Al", "Al", "Al", "Al", "As", "As", "As", "As", "As", "As", "As", "Ga", "Ga", "Ga", "Ga", "Ga", "Ga", "Ga", "As", "As", "As", "As", "As", "As", "As", "Ni", "Ni", "Ni", "Ni", "Ni", "Ni", "Ni", "Ni", "Ni", "Ni", "Ni", "Ni", "Ge", "Ge", "Ge", "Ge", "Ge", "Ge", "Ge", "Ge", "Ge", "Ge", "Ge", "Ge", "Ni", "Ni", "Ni", "Ni", "Ni", "Ni", "Ni", "Ni", "Ni", "Ni", "Ni", "Ni", "Ge", "Ge", "Ge", "Ge", "Ge", "Ge", "Ge", "Ge", "Ge", "Ge", "Ge", "Ge", "Ni", "Ni", "Ni", "Ni", "Ni", "Ni", "Ni", "Ni", "Ni", "Ni", "Ni", "Ni", "Ge", "Ge", "Ge", "Ge", "Ge", "Ge", "Ge", "Ge", "Ge", "Ge", "Ge", "Ge"], "cartesian_positions_angstrom": [[-6.289, 10.016, -15.638], [-0.211, 8.138, -15.643], [0.513, 4.679, -15.603], [-10.9, 5.442, -15.598], [-5.602, 6.577, -15.566], [-2.631, 9.206, -15.575], [-4.96, 3.329, -15.475], [3.486, 7.29, -15.53], [-1.897, 5.709, -15.468], [-7.274, 4.427, -15.466], [-7.85, 7.879, -15.454], [-1.226, 2.584, -15.421], [1.3, 6.694, -14.636], [-9.464, 3.921, -14.551], [-4.813, 8.553, -14.565], [-9.956, 7.328, -14.496], [-4.047, 5.245, -14.38], [-3.427, 1.939, -14.386], [-1.749, 7.639, -14.044], [-7.707, 9.766, -13.804], [-7.099, 6.178, -13.78], [-0.15, 1.129, -13.741], [-0.912, 4.291, -13.693], [-6.48, 2.815, -13.702], [1.238, 4.99, -13.082], [2.789, 7.224, -13.025], [-4.956, 6.817, -12.906], [0.309, 8.037, -12.897], [-5.532, 10.121, -12.886], [-3.318, 8.817, -12.861], [-4.31, 3.507, -12.786], [-2.468, 5.887, -12.77], [-8.07, 4.286, -12.787], [-8.402, 7.815, -12.789], [-1.967, 2.145, -12.676], [-10.187, 5.994, -12.528], [-6.319, 8.155, -11.556], [-0.165, 3.395, -11.646], [-0.074, 0.89, -11.428], [-9.984, 3.906, -11.405], [-1.612, 8.071, -11.422], [-6.111, 4.144, -11.378], [-2.549, 4.026, -11.313], [2.016, 4.091, -11.136], [1.81, 7.956, -11.13], [-5.987, 6.182, -10.025], [-5.995, 2.098, -10.015], [-2.021, 6.092, -9.992], [-6.0, 9.976, -9.917], [-10.065, 5.956, -9.954], [-1.923, 2.064, -9.944], [1.993, 6.026, -9.669], [-8.011, 6.029, -8.592], [-3.969, 10.007, -8.561], [-4.016, 6.095, -8.563], [-3.992, 2.031, -8.564], [0.026, 1.974, -8.482], [-7.971, 10.044, -8.446], [-0.089, 5.988, -8.46], [-8.0, 4.024, -7.155], [-4.025, 4.038, -7.148], [-0.024, 8.066, -7.111], [-8.024, 7.988, -7.097], [-4.007, 8.046, -7.082], [-0.021, 4.0, -7.042], [-8.014, 12.034, -7.023], [-9.99, 4.018, -5.673], [2.014, 4.011, -5.668], [-6.016, 4.018, -5.693], [-6.02, 8.025, -5.668], [1.987, 8.028, -5.67], [-2.042, 4.012, -5.67], [-2.006, 8.036, -5.662], [-6.022, 10.037, -4.256], [-10.037, 6.022, -4.256], [-6.022, 2.007, -4.256], [-6.022, 6.022, -4.256], [2.007, 6.022, -4.256], [-2.007, 2.007, -4.256], [-2.007, 6.022, -4.256], [-4.015, 10.037, -2.844], [-8.029, 6.022, -2.844], [-4.015, 2.007, -2.844], [-4.015, 6.022, -2.844], [-8.029, 10.037, -2.844], [0.0, 2.007, -2.844], [0.0, 6.022, -2.844], [-8.029, 4.015, -1.422], [-8.029, 8.029, -1.422], [-4.015, 4.015, -1.422], [-4.015, 8.029, -1.422], [0.0, 0.0, -1.422], [0.0, 4.015, -1.422], [0.0, 8.029, -1.422], [-10.037, 4.015, 0.0], [2.007, 4.015, 0.0], [-6.022, 4.015, 0.0], [-6.022, 8.029, 0.0], [2.007, 8.029, 0.0], [-2.007, 4.015, 0.0], [-2.007, 8.029, 0.0], [-6.022, 10.037, 1.411], [-10.037, 6.022, 1.411], [-6.022, 2.007, 1.411], [-6.022, 6.022, 1.411], [2.007, 6.022, 1.411], [-2.007, 2.007, 1.411], [-2.007, 6.022, 1.411], [-4.015, 10.037, 2.822], [-8.029, 6.022, 2.822], [-4.015, 2.007, 2.822], [-4.015, 6.022, 2.822], [-8.029, 10.037, 2.822], [0.0, 2.007, 2.822], [0.0, 6.022, 2.822], [-8.029, 4.015, 4.245], [-8.029, 8.029, 4.245], [-4.015, 4.015, 4.245], [-4.015, 8.029, 4.245], [0.0, 0.0, 4.245], [0.0, 4.015, 4.245], [0.0, 8.029, 4.245], [-10.039, 4.013, 5.694], [2.006, 3.971, 5.685], [-6.018, 4.027, 5.675], [-6.032, 8.035, 5.68], [2.018, 8.02, 5.658], [-2.005, 4.019, 5.666], [-2.009, 8.033, 5.686], [2.03, 6.001, 7.04], [-1.959, 2.003, 7.045], [-2.025, 6.016, 7.082], [-6.001, 2.026, 7.078], [-6.051, 6.033, 7.084], [-6.067, 10.034, 7.101], [-10.054, 5.996, 7.149], [0.029, 6.001, 8.418], [-4.022, 10.082, 8.454], [-3.942, 2.035, 8.462], [-4.056, 6.023, 8.504], [-8.02, 6.064, 8.572], [-8.081, 9.997, 8.554], [-0.042, 1.933, 8.567], [0.066, 8.029, 9.789], [-3.952, 8.078, 9.842], [0.092, 4.013, 9.861], [-8.088, 4.039, 9.922], [-3.983, 4.008, 9.934], [3.923, 7.939, 10.02], [-7.975, 8.039, 10.056], [-6.038, 3.539, 11.234], [-1.912, 7.969, 11.246], [-1.919, 4.385, 11.225], [-5.857, 8.474, 11.357], [-10.105, 4.086, 11.431], [-10.058, 7.711, 11.504], [1.698, 7.269, 11.541], [3.763, 7.805, 12.58], [-7.752, 8.158, 12.728], [0.871, 5.34, 12.718], [-2.294, 9.723, 12.722], [-1.766, 6.184, 12.745], [-0.0, 8.406, 12.743], [-0.922, 3.096, 12.837], [-10.635, 5.862, 12.823], [-6.148, 10.301, 12.857], [-6.965, 4.82, 12.906], [-5.428, 6.97, 13.033], [-4.676, 3.81, 13.082], [-1.88, 1.126, 13.574], [-8.047, 2.892, 13.689], [-9.044, 9.817, 13.696], [-3.316, 7.696, 13.701], [-8.518, 6.23, 13.761], [-2.557, 4.32, 13.889], [-0.184, 6.702, 14.387], [-10.876, 4.044, 14.44], [-4.819, 1.92, 14.421], [0.616, 3.461, 14.462], [-6.251, 8.602, 14.51], [-5.535, 5.28, 14.625], [-3.004, 9.42, 15.392], [3.044, 7.55, 15.398], [-8.389, 8.09, 15.41], [-2.312, 6.179, 15.424], [-7.701, 4.674, 15.473], [-1.59, 2.77, 15.476], [1.436, 5.408, 15.467], [0.758, 8.613, 15.47], [-5.393, 10.574, 15.528], [-9.99, 5.958, 15.546], [-4.695, 7.257, 15.598], [-4.002, 3.826, 15.624], [-7.557, 10.067, 16.531], [-0.094, 1.378, 16.564], [-1.411, 8.07, 16.51], [-0.752, 4.741, 16.5], [-6.174, 3.274, 16.566], [-6.898, 6.681, 16.564], [-9.828, 7.765, 17.189], [1.606, 7.102, 17.187], [-3.796, 5.686, 17.186], [-3.08, 2.314, 17.215], [-4.463, 9.035, 17.186], [-9.194, 4.333, 17.197], [-7.669, 8.319, 18.226], [3.746, 7.643, 18.232], [-1.64, 6.278, 18.17], [-0.958, 2.963, 18.22], [-2.319, 9.525, 18.222], [-7.037, 4.884, 18.184], [0.706, 5.179, 18.252], [0.039, 8.43, 18.299], [-5.353, 7.097, 18.263], [-4.66, 3.721, 18.272], [-6.01, 10.427, 18.254], [-10.66, 5.817, 18.284], [2.83, 5.711, 19.292], [-1.823, 0.992, 19.321], [-3.207, 7.6, 19.307], [-2.527, 4.374, 19.268], [-7.858, 2.928, 19.27], [-8.51, 6.376, 19.261], [0.54, 3.432, 19.941], [-0.232, 6.619, 19.976], [-5.559, 5.317, 19.893], [-4.852, 1.914, 19.962], [-6.132, 8.686, 19.955], [-10.779, 4.03, 19.945]]}, "structure_relaxed_in_r2scan": {"lattice_angstrom": [[4.015, 8.029, 0.0], [-12.044, 4.015, 0.0], [2.554, 2.685, 36.536]], "species": ["Ni", "Ni", "Ni", "Ni", "Ni", "Ni", "Ni", "Ni", "Ni", "Ni", "Ni", "Ni", "Ge", "Ge", "Ge", "Ge", "Ge", "Ge", "Ge", "Ge", "Ge", "Ge", "Ge", "Ge", "Ni", "Ni", "Ni", "Ni", "Ni", "Ni", "Ni", "Ni", "Ni", "Ni", "Ni", "Ni", "As", "Ni", "Ni", "As", "As", "As", "As", "As", "As", "Al", "Al", "Al", "Al", "Al", "Al", "Al", "As", "As", "As", "As", "As", "As", "As", "Ga", "Ga", "Ga", "Ga", "Ga", "Ga", "Ga", "As", "As", "As", "As", "As", "As", "As", "Al", "Al", "Al", "Al", "Al", "Al", "Al", "As", "As", "As", "As", "As", "As", "As", "Ga", "Ga", "Ga", "Ga", "Ga", "Ga", "Ga", "As", "As", "As", "As", "As", "As", "As", "Al", "Al", "Al", "Al", "Al", "Al", "Al", "As", "As", "As", "As", "As", "As", "As", "Ga", "Ga", "Ga", "Ga", "Ga", "Ga", "Ga", "As", "As", "As", "As", "As", "As", "As", "Al", "Al", "Al", "Al", "Al", "Al", "Al", "As", "As", "As", "As", "As", "As", "As", "Ga", "Ga", "Ga", "Ga", "Ga", "Ga", "Ga", "As", "As", "As", "As", "As", "As", "As", "Ni", "Ni", "Ni", "Ni", "Ni", "Ni", "Ni", "Ni", "Ni", "Ni", "Ni", "Ni", "Ge", "Ge", "Ge", "Ge", "Ge", "Ge", "Ge", "Ge", "Ge", "Ge", "Ge", "Ge", "Ni", "Ni", "Ni", "Ni", "Ni", "Ni", "Ni", "Ni", "Ni", "Ni", "Ni", "Ni", "Ge", "Ge", "Ge", "Ge", "Ge", "Ge", "Ge", "Ge", "Ge", "Ge", "Ge", "Ge", "Ni", "Ni", "Ni", "Ni", "Ni", "Ni", "Ni", "Ni", "Ni", "Ni", "Ni", "Ni", "Ge", "Ge", "Ge", "Ge", "Ge", "Ge", "Ge", "Ge", "Ge", "Ge", "Ge", "Ge"], "cartesian_positions_angstrom": [[-6.302, 10.101, -15.626], [-0.208, 8.249, -15.632], [0.562, 4.78, -15.653], [-10.882, 5.512, -15.586], [-5.601, 6.62, -15.575], [-2.617, 9.254, -15.58], [-4.929, 3.341, -15.456], [3.509, 7.4, -15.549], [-1.886, 5.782, -15.503], [-7.251, 4.437, -15.461], [-7.812, 7.932, -15.462], [-1.17, 2.716, -15.452], [1.332, 6.812, -14.674], [-9.452, 3.989, -14.512], [-4.791, 8.649, -14.612], [-9.912, 7.419, -14.525], [-4.042, 5.289, -14.398], [-3.312, 2.013, -14.35], [-1.747, 7.685, -14.04], [-7.768, 9.825, -13.821], [-7.116, 6.184, -13.793], [-0.187, 1.33, -13.735], [-0.815, 4.528, -13.753], [-6.439, 2.824, -13.686], [1.341, 5.106, -13.111], [2.825, 7.381, -13.073], [-4.984, 6.925, -13.011], [0.3, 8.053, -12.897], [-5.599, 10.103, -12.88], [-3.33, 8.843, -12.83], [-4.257, 3.567, -12.802], [-2.498, 5.928, -12.761], [-8.015, 4.271, -12.76], [-8.354, 7.857, -12.788], [-2.061, 1.953, -12.421], [-10.116, 5.899, -12.705], [-6.305, 8.098, -11.499], [-0.133, 3.327, -11.916], [-0.024, 0.879, -11.424], [-9.949, 3.902, -11.389], [-1.617, 8.036, -11.423], [-6.073, 4.069, -11.345], [-2.45, 4.004, -11.379], [2.005, 3.983, -11.198], [1.808, 7.883, -11.126], [-6.002, 6.113, -10.017], [-6.027, 2.04, -10.001], [-2.043, 6.056, -10.001], [-6.0, 9.955, -9.933], [-10.069, 5.926, -9.941], [-1.949, 2.014, -9.917], [1.972, 5.915, -9.72], [-8.018, 6.001, -8.568], [-3.992, 9.985, -8.535], [-4.026, 6.063, -8.552], [-4.012, 2.011, -8.548], [0.012, 1.96, -8.461], [-7.99, 10.02, -8.472], [-0.098, 5.962, -8.47], [-8.013, 4.001, -7.136], [-4.032, 4.022, -7.134], [-0.027, 8.036, -7.11], [-8.029, 7.98, -7.097], [-4.015, 8.021, -7.076], [-0.029, 3.987, -7.036], [-8.032, 12.01, -7.036], [-10.01, 4.012, -5.672], [2.009, 4.011, -5.666], [-6.023, 4.015, -5.684], [-6.027, 8.021, -5.666], [1.98, 8.021, -5.669], [-2.048, 4.009, -5.662], [-2.012, 8.031, -5.662], [-6.022, 10.037, -4.256], [-10.037, 6.022, -4.256], [-6.022, 2.007, -4.256], [-6.022, 6.022, -4.256], [2.007, 6.022, -4.256], [-2.007, 2.007, -4.256], [-2.007, 6.022, -4.256], [-4.015, 10.037, -2.844], [-8.029, 6.022, -2.844], [-4.015, 2.007, -2.844], [-4.015, 6.022, -2.844], [-8.029, 10.037, -2.844], [0.0, 2.007, -2.844], [0.0, 6.022, -2.844], [-8.029, 4.015, -1.422], [-8.029, 8.029, -1.422], [-4.015, 4.015, -1.422], [-4.015, 8.029, -1.422], [0.0, 0.0, -1.422], [0.0, 4.015, -1.422], [0.0, 8.029, -1.422], [-10.037, 4.015, 0.0], [2.007, 4.015, 0.0], [-6.022, 4.015, 0.0], [-6.022, 8.029, 0.0], [2.007, 8.029, 0.0], [-2.007, 4.015, 0.0], [-2.007, 8.029, 0.0], [-6.022, 10.037, 1.411], [-10.037, 6.022, 1.411], [-6.022, 2.007, 1.411], [-6.022, 6.022, 1.411], [2.007, 6.022, 1.411], [-2.007, 2.007, 1.411], [-2.007, 6.022, 1.411], [-4.015, 10.037, 2.822], [-8.029, 6.022, 2.822], [-4.015, 2.007, 2.822], [-4.015, 6.022, 2.822], [-8.029, 10.037, 2.822], [0.0, 2.007, 2.822], [0.0, 6.022, 2.822], [-8.029, 4.015, 4.245], [-8.029, 8.029, 4.245], [-4.015, 4.015, 4.245], [-4.015, 8.029, 4.245], [0.0, 0.0, 4.245], [0.0, 4.015, 4.245], [0.0, 8.029, 4.245], [-10.036, 4.021, 5.681], [2.006, 3.988, 5.684], [-6.02, 4.03, 5.663], [-6.028, 8.044, 5.672], [2.019, 8.024, 5.645], [-2.003, 4.018, 5.658], [-2.009, 8.036, 5.674], [2.035, 6.023, 7.056], [-1.963, 1.999, 7.046], [-2.024, 6.018, 7.077], [-6.0, 2.029, 7.076], [-6.045, 6.036, 7.081], [-6.052, 10.046, 7.103], [-10.039, 6.003, 7.144], [0.025, 6.041, 8.426], [-4.009, 10.095, 8.464], [-3.946, 2.035, 8.458], [-4.047, 6.025, 8.495], [-8.01, 6.086, 8.564], [-8.06, 10.022, 8.56], [-0.029, 1.93, 8.55], [0.031, 8.061, 9.847], [-3.97, 8.076, 9.845], [0.106, 4.021, 9.831], [-8.058, 4.065, 9.933], [-3.937, 4.016, 9.922], [3.946, 7.965, 10.051], [-7.951, 8.06, 10.069], [-5.979, 3.543, 11.224], [-1.971, 7.978, 11.294], [-1.88, 4.347, 11.22], [-5.854, 8.476, 11.378], [-10.047, 4.12, 11.447], [-10.065, 7.756, 11.479], [1.722, 7.273, 11.498], [3.764, 7.842, 12.558], [-7.794, 8.175, 12.72], [0.886, 5.371, 12.725], [-2.304, 9.769, 12.707], [-1.764, 6.164, 12.745], [0.038, 8.356, 12.746], [-0.923, 3.062, 12.851], [-10.614, 5.901, 12.795], [-6.163, 10.327, 12.842], [-6.982, 4.753, 12.91], [-5.471, 6.918, 13.026], [-4.636, 3.802, 13.082], [-1.881, 1.122, 13.581], [-8.077, 2.855, 13.694], [-9.03, 9.86, 13.7], [-3.348, 7.673, 13.644], [-8.501, 6.237, 13.738], [-2.52, 4.308, 13.902], [-0.203, 6.686, 14.396], [-10.893, 4.066, 14.428], [-4.831, 1.891, 14.412], [0.615, 3.467, 14.465], [-6.265, 8.602, 14.469], [-5.532, 5.246, 14.625], [-3.028, 9.382, 15.38], [3.04, 7.569, 15.417], [-8.395, 8.107, 15.384], [-2.336, 6.191, 15.415], [-7.72, 4.67, 15.451], [-1.598, 2.75, 15.488], [1.443, 5.426, 15.478], [0.755, 8.607, 15.475], [-5.401, 10.568, 15.532], [-9.97, 5.973, 15.531], [-4.708, 7.251, 15.574], [-4.001, 3.798, 15.612], [-7.56, 10.076, 16.521], [-0.062, 1.398, 16.557], [-1.411, 8.072, 16.501], [-0.757, 4.748, 16.47], [-6.191, 3.256, 16.531], [-6.908, 6.677, 16.532], [-9.809, 7.778, 17.186], [1.61, 7.118, 17.208], [-3.809, 5.674, 17.179], [-3.083, 2.306, 17.229], [-4.492, 9.012, 17.187], [-9.203, 4.339, 17.199], [-7.652, 8.309, 18.207], [3.744, 7.669, 18.235], [-1.651, 6.27, 18.142], [-0.957, 2.984, 18.212], [-2.344, 9.512, 18.206], [-7.042, 4.875, 18.169], [0.693, 5.181, 18.235], [0.008, 8.421, 18.316], [-5.379, 7.061, 18.252], [-4.694, 3.701, 18.25], [-6.028, 10.427, 18.253], [-10.666, 5.843, 18.297], [2.844, 5.706, 19.259], [-1.846, 1.019, 19.303], [-3.233, 7.566, 19.299], [-2.565, 4.368, 19.247], [-7.881, 2.926, 19.256], [-8.51, 6.387, 19.251], [0.517, 3.477, 19.946], [-0.269, 6.602, 19.965], [-5.605, 5.288, 19.903], [-4.904, 1.901, 19.966], [-6.148, 8.661, 19.964], [-10.772, 4.045, 19.941]]}}], "notes_on_the_results": {"notes": ["in cells 1, 2 and 4 the two interfaces together are rich in the semiconductor's anions, as the search could choose among a face's endings and add atoms; a real contact with fewer to draw on could have another barrier", "the search could add or remove atoms at the chemical potentials given, as if from a reservoir, and the interface energy includes what that gained; had the two crystals been their only source, with pure elements left over or the alloy's proportions shifted, the same cells would give 1.60 J/m², or less if those elements reacted in turn", "along (001) this ordered alloy is a stack of pure planes, and the search tried only three of each face's four endings, so which parent compound's layer meets the contact, and a surplus of up to a plane, may come from that limit or from only a slight preference"]}, "run_times": ["structure search with the learned potential PET-MAD, 7 runs (136 to 231 atoms): 704 to 1,223 s each on 16 vCPUs (AMD EPYC, Intel Xeon).", "r²SCAN relaxation in our DFT code, 3 runs (212 to 231 atoms): 346 to 1,928 s each on 60 vCPUs (AMD EPYC, Intel Xeon).", "r²SCAN single point in our DFT code (212 atoms): 2,223 s on 60 vCPUs (Intel Xeon).", "r²SCAN single point in our DFT code, 2 runs (229 to 231 atoms): 451 to 702 s each on 60 vCPUs (Intel Xeon).", "r²SCAN relaxation in our DFT code (136 atoms): 179 s on 16 vCPUs (AMD EPYC).", "r²SCAN single point in our DFT code (136 atoms): 211 s on 16 vCPUs (AMD EPYC)."]}